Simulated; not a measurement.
{"formula": "Rb2Mg(SeO3)2", "space_group": "R-3m", "property": "band gap", "method": {"name": "HSE06, without phonons or spin–orbit coupling, but for the values that name the coupling", "program": "dft"}, "notes": ["HSE06's band edges were sought on its k-mesh, at points where the ground state's bands lie at or near their edges, and where its own levels pointed to a narrower gap. So a place that symmetry doesn't fix is usually taken from those bands, and is only rough.", "Coordinates of k are in the reciprocal axes of the conventional cell."], "structure": {"cell": {"a": 5.579, "c": 19.434}, "sites": [["Rb", "6c", 0, 0, 0.1952], ["Mg", "3a", 0, 0, 0], ["Se", "6c", 0, 0, 0.3659], ["O", "18h", 0.16, 0.84, 0.5976]], "relaxed_in": "r²SCAN", "starting_structure": "a calculated one, made by putting other elements into a structure from the Materials Project or the Crystallography Open Database and relaxing it with the learned potential PET-OMat"}, "values": {"band_gap_eV": 6.11, "gap_type": "indirect", "valence_top_at": "zone-boundary point k = (0, 0.5, 1)", "conduction_bottom_at": "near k = (0.32, 0.33, 0.02)", "least_direct_gap_eV": 6.15, "least_direct_gap_at": "near k = (0.34, 0.34, 0)", "band_gap_with_spin_orbit_eV": 6.1}, "ground_state": {"method": "r²SCAN", "program": "dft", "energy_above_hull_meV_per_atom": 0, "band_gap_eV": 5.16, "magnetic_order": "none"}, "notes_on_the_results": {"notes": ["The gap with spin–orbit coupling is HSE06's, less the 0.01 eV that the coupling takes from the gap in r²SCAN on this structure."], "on_the_method": {"known_error": "In our tests on 19 crystals other than halides to which it gave over 6 eV, HSE06 missed the measured gap, mostly an edge of absorption, by 0.65 eV on average, and was usually too narrow."}}, "run_times": {"this_property": ["HSE06 single point with band energies (11 atoms, 36 k-points, bands at 4 k-points): 13 s on 16 vCPUs (AMD EPYC).", "r²SCAN+SOC single point with band energies (11 atoms, 4×4×4 k-mesh, with a search for the band edges over many further k-points): 7 s on 16 vCPUs (AMD EPYC).", "Together these used 5.3 vCPU-minutes.", "Of these, the runs added for a study of the band edges with spin–orbit coupling (methods run: r²SCAN+SOC) used 1.9 vCPU-minutes.", "A calculation may also rest on runs that weren't added for it."]}}